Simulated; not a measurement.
{"formula": "C16H15N3O5", "space_group": "P-1", "property": "orbital make-up of the electronic states", "method": {"name": "r²SCAN+rVV10, with Löwdin's projections of the states", "program": "our DFT code", "known_error": "In our tests on 61 crystals, our DFT code and VASP agreed within 0.05 eV on a centre and 1 point on a share nine times in ten, but another choice of orbitals often changes a share by 10 to 60% of itself, and typically moves a centre by 0.1 eV, or by 0.3 for an early metal's d and 0.7 for a metal's p."}, "notes": ["Our DFT code projects the states on free atoms' orbitals, made orthogonal by Löwdin's method, and our own script averages over energy, so counts and shares are approximate.", "A shell's centre is the mean energy of the middle 80% of its filled states, over all its element's atoms, and its marks are the means around their 10% and 90% points. Its count includes its share of the bonds, so a formally empty shell has one too.", "What a shell has below the lowest energy that is counted, as in the 2s bands of N, O and F, is left out, so its count can be short.", "Energies are from the valence-band top, and states are counted down to −12 eV. A shell may have gaps between its marks, so its centre is a mean and needn't be a level. Weight in a distant band can pull a mark far out, and the centre too.", "The shares of the highest filled and the lowest empty state are means over any states that are degenerate with them. Those within 0.3 eV can differ, since a flatter band nearby can outweigh that state.", "The rest of the states lies in shells that aren't named, such as most elements' outer s, or in no orbital, as between the atoms."], "caution": "The crystal's structure or ground state is in some doubt; see the notes after the results.", "values": {"filled_shells": {"C 2p": {"electrons_per_atom": 2.6, "centre_eV": -5.34, "lower_mark_eV": -9.5, "upper_mark_eV": -1.8}, "H 1s": {"electrons_per_atom": 0.6, "centre_eV": -5.79, "lower_mark_eV": -9.7, "upper_mark_eV": -3.3}, "O 2p": {"electrons_per_atom": 4.3, "centre_eV": -4.54, "lower_mark_eV": -8.9, "upper_mark_eV": -1.9}, "N 2p": {"electrons_per_atom": 3.1, "centre_eV": -5.48, "lower_mark_eV": -9.0, "upper_mark_eV": -1.5}}, "shares_within_0.3_eV_of_the_valence_band_top_percent": {"C 2p": 53, "N 2p": 39, "O 2p": 4, "H 1s": 2, "the rest": 3}, "shares_within_0.3_eV_of_the_conduction_band_bottom_percent": {"O 2p": 42, "C 2p": 29, "N 2p": 26, "the rest": 3}, "shares_of_the_highest_filled_state_percent": {"C 2p": 53, "N 2p": 38, "O 2p": 4, "H 1s": 2, "the rest": 3}, "shares_of_the_lowest_empty_state_percent": {"O 2p": 42, "C 2p": 29, "N 2p": 25, "the rest": 3}}, "structure": {"cell": {"a": 8.145, "b": 8.351, "c": 11.735, "alpha": 81.17, "beta": 71.32, "gamma": 76.14}, "sites": [["C", "2i", 0.0767, 0.4978, 0.3288], ["C", "2i", 0.0897, 0.1788, 0.6198], ["C", "2i", 0.1542, 0.3207, 0.3228], ["C", "2i", 0.1219, 0.4585, 0.6505], ["C", "2i", 0.1705, 0.6144, 0.3205], ["C", "2i", 0.1639, 0.4601, 0.7684], ["C", "2i", 0.1776, 0.3164, 0.8461], ["C", "2i", 0.1836, 0.6057, 0.8019], ["C", "2i", 0.1949, 0.2934, 0.598], ["C", "2i", 0.2135, 0.316, 0.9543], ["C", "2i", 0.2167, 0.6028, 0.9113], ["C", "2i", 0.2352, 0.4598, 0.988], ["C", "2i", 0.363, 0.5975, 0.3001], ["C", "2i", 0.4086, 0.105, 0.2751], ["C", "2i", 0.3755, 0.2462, 0.5419], ["C", "2i", 0.4078, 0.0311, 0.1661], ["H", "2i", 0.0452, 0.9532, 0.6116], ["H", "2i", 0.1618, 0.2018, 0.8222], ["H", "2i", 0.1724, 0.72, 0.7448], ["H", "2i", 0.1792, 0.5549, 0.5867], ["H", "2i", 0.2234, 0.2023, 1.0123], ["H", "2i", 0.2676, 0.9629, 0.5673], ["H", "2i", 0.2628, 0.4633, 0.0717], ["H", "2i", 0.2735, 0.0295, 0.1677], ["H", "2i", 0.3373, 0.0439, 0.3588], ["H", "2i", 0.3835, 0.6974, 0.3404], ["H", "2i", 0.421, 0.4787, 0.338], ["H", "2i", 0.431, 0.6074, 0.2031], ["H", "2i", 0.4731, 0.0979, 0.0828], ["H", "2i", 0.4807, 0.9031, 0.1659], ["H", "2i", 0.5423, 0.1011, 0.2769], ["O", "2i", 0.0621, 0.2167, 0.3603], ["O", "2i", 0.0886, 0.7775, 0.3325], ["O", "2i", 0.1848, 0.8875, 0.8909], ["O", "2i", 0.2719, 0.7517, 0.0408], ["O", "2i", 0.3289, 0.2813, 0.2723], ["N", "2i", 0.1389, 0.0207, 0.599], ["N", "2i", 0.226, 0.7582, 0.95], ["N", "2i", 0.4734, 0.7913, 0.5065]], "relaxed_in": "r²SCAN+rVV10", "starting_structure": "a measured one from the Crystallography Open Database"}, "ground_state": {"method": "r²SCAN+rVV10", "program": "our DFT code", "energy_above_hull_meV_per_atom": 320, "magnetic_order": "none"}, "notes_on_the_results": {"notes": ["The remaining notes are on the crystal's structure and ground state.", "Its volume ends 8% smaller than in the measured structure from which it began. The calculation leaves out thermal and zero-point expansion.", "In our tests on crystals of molecules, so narrow a gap in r²SCAN+rVV10 was typically 25 to 40% narrower than HSE06's, which may itself be too narrow."]}, "run_times": {"this_property": ["Our DFT code, r²SCAN+rVV10 single point with density of states (78 atoms, 36 k-points, 280-point k-mesh for the density of states): 6.8 min on 16 vCPUs (Intel Xeon)."]}}